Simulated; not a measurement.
{"formula": "SrNb8O14", "space_group": "Pbam", "property": "a calculation that gave no result", "of": {"calculation": "a search for hops in a learned potential", "settings": {"ion": "Sr", "by": "interstitial"}}, "method": {"name": "a search for hops in a learned potential, for the crystal as relaxed in r²SCAN", "program": "UPET 0.3.1, and the DFT code"}, "caution": "The crystal's structure or ground state is in some doubt; see the notes after the results.", "structure": {"cell": {"a": 9.255, "b": 10.281, "c": 5.949}, "sites": [["Sr", "2a", 0, 0, 0], ["Nb", "4g", 0.1195, 0.335, 0], ["Nb", "4h", 0.117, 0.8371, 0.5], ["Nb", "8i", 0.1253, 0.5767, 0.2313], ["O", "2b", 0, 0, 0.5], ["O", "2d", 0, 0.5, 0.5], ["O", "4g", 0.2365, 0.1514, 0], ["O", "4h", 0.233, 0.6802, 0.5], ["O", "8i", 0.0057, 0.7537, 0.2466], ["O", "8i", 0.2393, 0.9136, 0.2468]], "relaxed_in": "r²SCAN", "starting_structure": "a measured one from the Crystallography Open Database"}, "ground_state": {"method": "r²SCAN", "program": "dft", "energy_above_hull_meV_per_atom": 0, "magnetic_order": "none"}, "notes_on_the_results": {"notes": ["No barrier is given for interstitial Sr, since the search in the learned potential failed to reach the saddle of a hop that may decide the barrier, and a second search, in PET-OMat, gave no sound path either. So DFT had no sound path to calculate. The search ran in the learned potential PET-MAD, in a supercell of 92 atoms that repeats every 11.0 Å, with the crystal's lattice held. The interstitial and its saddles were then relaxed again in a cell of 276 atoms (13.8 Å), whose energies are given. The potential has no notion of charge. The interstitial can rest in several forms. The lowest turned up only along one of the paths, and is at (0.16, 0.30, 0.50), with 6 O at 2.16 to 2.47 Å and 10 Nb at 3.05 to 3.56 Å (1 atom of Nb has moved 1.3 Å). Form A, which is 0.66 eV higher, is at (0.11, 0.28, 0.50), with 6 O at 2.14 to 2.49 Å, 1 more O at 2.81 Å and 6 Nb at 2.85 to 3.20 Å. Form B, which is 1.95 eV higher, is a pair of Sr atoms 2.73 Å apart that share one Sr site. Form C, which is 1.94 eV higher, is at (0.11, 0.12, 0.37), with 5 O at 2.12 to 2.47 Å, 1 more O at 2.74 Å and 4 Nb at 2.84 to 3.15 Å. Form D, which is 2.04 eV higher, is at (0.43, 0.39, 0.00), with 4 O at 2.31 Å, 3 more O at 2.77 to 2.91 Å and 4 Nb at 3.02 to 3.15 Å. Energies are counted from the interstitial's lowest form. The interstitial's lowest hops are one from form A to form C, of 1.79 Å, with its saddle at 1.99 eV; one from form C to form B, in which 2 atoms move together, by 1.36 and 1.34 Å, at 2.05 eV; one from form B to form B, in which the interstitial only turns in place, 2 atoms moving by 1.75 and 1.73 Å, at 3.04 eV; one from form A to form A, in which 2 atoms move together, by 4.24 and 4.24 Å, at 3.04 eV; one from form C to form B, in which 2 atoms move together, by 5.55 and 1.36 Å, at 3.38 eV. Of 51 candidate hops, 19 were followed to a saddle, and 13 of those proved to be several hops in a row. As the potential relaxes them, without DFT, the hops that it followed to a saddle cross the crystal along c at 2.05 eV, which is at best an upper limit. That figure doesn't count as a value. Halfway along, and roughly relaxed by the potential in the smaller cell, one hop whose saddle wasn't reached lies at 0.88 eV. The search broke down there, so that is no result. Its band had its highest image at 9.87 eV when given up, which is no result either. The search was then repeated with PET-OMat as the potential. As the potential relaxes them, without DFT, the hops that it followed to a saddle cross the crystal along c at 1.44 eV, which is at best an upper limit. That figure doesn't count as a value. Halfway along, and roughly relaxed by the potential in the smaller cell, one hop whose saddle wasn't reached lies at 0.74 eV. The search broke down there, so that is no result. Its band had its highest image at 23.52 eV when given up, which is no result either. Every barrier, place, length and energy here, but the perfect crystal's, comes from structures that the learned potential relaxed and DFT didn't. Fixed settings of the search for hops, unless a run says otherwise: BFGS relaxes the defect's forms to 0.015 eV/Å or for 150 steps, whichever comes first. Each hop is first relaxed halfway along, in up to 5 of the roomiest ways past the atoms in between. Only hops that may bear on a barrier, and a few more, get a band, by one of those ways. Another way gets one only if its middle lies below that band's top, so a lower way can be missed. A band starts with 5 to 9 images between its ends, and has springs of 1 eV/Å² and the improved tangent. FIRE moves it to 0.3 eV/Å or for 25 steps, and then, with its top image climbing and looser limits for the others, to 0.04 eV/Å or for 80 steps. A band that passes a resting place is split there. A top image that hasn't settled is then moved on its own, by BFGS. A hop is given up if its ends relax to other places, if over 0.12 eV/Å is left on its top image, or if an atom jumps over 2.2 Å between images. In a larger cell BFGS relaxes each form and saddle to 0.01 eV/Å or for 110 steps, with a saddle kept from moving along its band. Any band still running 120 minutes into the search is stopped, and so is any relaxation at 180 minutes. Within one search, any second potential only recalculates the energies, with no atom moved, and its figures aren't given here.", "The remaining notes are on the crystal's structure and ground state.", "In r²SCAN, a gap as narrow as this crystal's is often half the real one, or less."]}, "run_times": {"this_calculation": ["The learned potential PET-MAD, relaxations and nudged elastic bands for an interstitial's hops, then single points of the smaller cell in PET-OMat (93 atoms, at least 19 paths, minima and saddles relaxed again with 277 atoms): 2.1 h on 16 vCPUs (Intel Xeon).", "The learned potential PET-OMat, relaxations and nudged elastic bands for an interstitial's hops, then single points of the smaller cell in PET-MAD (93 atoms, at least 14 paths, minima and saddles relaxed again with 277 atoms): 2.0 h on 16 vCPUs (Intel Xeon).", "Together these used 65 vCPU-hours."]}}